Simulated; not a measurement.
{"formula": "Na2TiCl6", "space_group": "R-3", "property": "spin–orbit splittings at the band edges", "method": {"name": "r²SCAN with spin–orbit coupling", "program": "dft", "known_error": "In our tests on 11 semiconductors with no atom heavier than tellurium, r²SCAN's split-off energies were typically 5% under the measured ones (in Carrier and Wei, arXiv:cond-mat/0403409), while its gaps are usually too narrow, and its spin splittings have had only one test against measurement (Sakano et al., arXiv:1205.3005)."}, "notes": ["The bands, and so the gap, were made self-consistent with spin–orbit coupling, with no atom moved.", "The crystal has an inversion, which with time reversal keeps every level twofold, so no band's spins are split.", "The remaining notes are on the crystal's structure and ground state.", "The gap of a halide in r²SCAN+rVV10 is typically 25 to 35% too narrow, by our tests."], "structure": {"cell": {"a": 6.667, "c": 16.694}, "sites": [["Na", "6c", 0, 0, 0.3139], ["Ti", "3a", 0, 0, 0], ["Cl", "18f", -0.033, 0.27, 0.9184]], "relaxed_in": "r²SCAN+rVV10", "starting_structure": "a calculated one, made by putting other elements into a structure from the Materials Project or the Crystallography Open Database and relaxing it with the learned potential PET-OMat"}, "values": {"r²SCAN_gap_without_the_coupling_eV": 2.47, "r²SCAN_gap_with_the_coupling_eV": 2.45, "valence_top_at": "Γ", "conduction_bottom_at": "Γ", "valence_spin_splitting_meV": 0, "valence_spin_splitting_coefficient_α_eV_Å": 0, "conduction_spin_splitting_meV": 0, "conduction_spin_splitting_coefficient_α_eV_Å": 0}, "ground_state": {"method": "r²SCAN+rVV10", "program": "dft", "energy_above_hull_meV_per_atom": 15, "magnetic_order": "none"}, "notes_on_the_results": {"notes": ["Without the coupling, the conduction edge at Γ has three levels within 85 meV. With it, the second pair of levels there lies 77 meV higher than the first, and the third 102 meV higher. The closest fit to one threefold level has a split-off energy of 34 meV. That doesn't count as a value, since unrelated levels can fit so small an energy by chance.", "Without the coupling, the valence edge isn't a threefold level that lies clear of the other bands, so it gets no split-off energy.", "The remaining notes are on the crystal's structure and ground state.", "The crystal lies 15 meV per atom above another structure of this formula, one from Alexandria in space group P2_1/c."]}, "run_times": {"this_property": ["r²SCAN single point, 2 runs (9 atoms): 10 s (6×6×6 k-mesh) and 11 s (50 k-points) on 4 vCPUs (Intel Xeon).", "r²SCAN single point with band energies, 2 runs (9 atoms, 50 k-points): 9 s (bands at 10 k-points) and 17 s (bands at 40 k-points) on 4 vCPUs (Intel Xeon).", "r²SCAN+SOC single point with band energies (9 atoms, 50 k-points, with a search for the band edges over many further k-points): 12 s on 16 vCPUs (Intel Xeon).", "Together these used 6.3 vCPU-minutes."]}}